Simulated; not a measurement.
{"formula": "ScSbO4", "space_group": "I4_1md", "property": "Mössbauer parameters", "of": {"nucleus": "121Sb"}, "method": {"name": "r²SCAN", "program": "dft", "known_error": "In our tests its isomer shifts missed 16 measured ones by 0.5 mm/s on average, and its quadrupole couplings missed 83 measured ones of various elements, three of them Sb's, by 10% in the median."}, "notes": ["The parameters are for atoms at rest. Velocities are for the γ ray of 37.13 keV. The coupling is eQVzz, for the ground level's tabulated quadrupole moment Q of −543 mb (Stone, IAEA, INDC(NDS)-0833, 2021).", "The isomer shift is against InSb, from the density at the nucleus by a straight line that is fitted to the measured shifts of 16 sites. In our tests that line put InSb itself at +0.47 mm/s, and not at zero. How well it ranks similar crystals hasn't been tested.", "Spin–orbit coupling is left out, which can move the gradients at and beside Sb. In our tests it moved some heavy elements' by next to nothing, and Bi's in Bi₂Se₃ by over half.", "The remaining notes are on the crystal's structure and ground state.", "The gap in r²SCAN is typically 20 to 30% too narrow, by our tests."], "values": {"sites": {"Sb": {"isomer_shift_mm_per_s": 8.11, "quadrupole_coupling_mm_per_s": -4.83, "Vzz_1e21_V_per_m2": 11.0, "asymmetry": 0.23, "Vzz_axis": "at right angles to c (towards a neighbouring O)"}}}, "structure": {"cell": {"a": 6.675, "c": 6.382}, "sites": [["Sc", "4a", 0, 0, 0], ["Sb", "4a", 0, 0, 0.4827], ["O", "8b", 0, 0.1926, 0.7264], ["O", "8b", 0, 0.1941, 0.2566]], "relaxed_in": "r²SCAN", "starting_structure": "a calculated one from the Open Quantum Materials Database"}, "ground_state": {"method": "r²SCAN", "program": "dft", "energy_above_hull_meV_per_atom": 23, "magnetic_order": "none"}, "notes_on_the_results": {"notes": ["By Löwdin's projections, Sb's valence shell holds 0.99 s and 1.74 p electrons, of which the p orbital along the axis of Vzz holds 0.58 electrons, and the two across it 0.58 each on average. These counts move charge from anions to cations, so they compare only between sites with like neighbours, and to about 0.03 electron. In our tests an imbalance of under 0.2 electron followed the gradient poorly. In a few test crystals an s electron was worth about −19 mm/s of shift, and a p electron +1.", "The remaining notes are on the crystal's structure and ground state.", "The crystal lies 23 meV per atom above another structure of this formula, one from OQMD in space group P2_1/c."]}, "run_times": {"this_property": ["r²SCAN single point with electric field gradients (12 atoms, 256 k-points): 12 s on 4 vCPUs (AMD EPYC).", "r²SCAN single point (12 atoms, 256 k-points): 15 s on 4 vCPUs (AMD EPYC).", "Together these used 1.8 vCPU-minutes."]}}